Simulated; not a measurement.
{"step": "SiH3N(CH3)2* → SiH2N(CH3)2* + H*", "covered_by": "N(CH3)2*, 5 in the cell, or 3.7 a nm²", "face": "Mo₃Si(110)", "about": "Part of a network of reactions for the thermal atomic layer deposition of Mo3Si on itself. The slab was cut from the crystal at rev-vdW-DF2's lattice (a = 4.891 Å), and is 6.7 Å thick, with its lowest 44% of atoms held and Si outermost. In rev-vdW-DF2 it had the lowest surface energy of 15 endings of 5 low-index faces that aren't polar, each in its smallest cell, at chemical potentials midway between those of the film's equilibria with its two neighbouring solids. In rev-vdW-DF2's tests of this slab with Cl, CO and an adatom, a finer k-mesh than the energies' moved an energy of adsorption by up to 0.008 eV (0.5%), a wider cell (where the site was the same) by 0.005 eV (0.3%), and more held layers by 0.05 eV (3.1%), where the percentages are of those energies' mean size.", "method": "Plane-wave PAW DFT in our DFT code. rev-vdW-DF2 made the structures and vibrations, from starts that learned potentials proposed, and r²SCAN+rVV10, optB88-vdW and RPBE are single points on those structures. optB88-vdW is close kin to rev-vdW-DF2, so their agreement shows little. RPBE has no dispersion, so it binds large fragments too weakly, to the slab and to each other. A star marks what is adsorbed. Energies are electronic, with no zero-point energy unless they say so. PET-MAD ran with D3 dispersion. The slab is Mo48Si24, with its lowest 32 atoms held, in a cell of 1.35 nm² by 25 Å, with a dipole correction. Its k-mesh is 2×2 shifted for structures and 3×3 shifted for energies, which are extrapolated from a Gaussian smearing of 0.2 eV. Each energy had a search for lower electronic states. rev-vdW-DF2's also tested for a magnet, and the other methods have spin only where it found one. In a bond or a structure the slab's atoms are marked (s) and the layer's (l), and z is from the slab's highest atom under the layer alone. Atoms count as bonded within 1.22 times the sum of their covalent radii plus 0.1 Å, and hollows of different stacking aren't told apart. Wavenumbers are with the slab held still, so by the reduced mass the stretch of a bond to one of its atoms is too low, by up to about half where that atom is much the lighter. The layer is held still too, so the stretch of a heavy atom's bond to one of its light atoms can be several times too low. The layer's copies are spectators, and whatever the equation names is added to them. Every structure has that same count, which stay whole on the slab but are arranged anew, and its energy is taken against the layer alone, as its own search arranged it, which needn't be the lowest way. What is added can squeeze the spectators into the rest of a small cell, which can cost more than on a wide face at this coverage. Only a metal atom that is added, bare or in a complex, may bond to spectators, and not if one of its ligands is their like. Any other bond to one counts as another species, and so as another step. Whether such a layer would form, or last at a process's temperature, isn't tested here. Each reactant and product is at its lowest found, in a cell of its own with the whole layer. But SiH3N(CH3)2* was sought by landing the free molecule, so a lower form may lie behind a barrier. A path may pass through such a form, and the values still count from the given one.", "the_layer_alone_in_rev-vdW-DF2": {"copies_by_their_bonds": {"N to 1 Mo and 1 Si": 3, "N to 1 Si": 2}}, "search": "The learned potential PET-MAD began 18 scans and 40 guesses with the bonds half made, tried tops in 64 further arrangements of the spectators, and refined the lowest. DFT tried 2 of its lowest paths, and a lower one may exist. Moves between sites, of the spectators too, are taken to be faster than the step.", "known_errors": ["Against 15 barriers of small molecules on Ru, Rh, Ir and NiAl, derived from measurements (three are those of functionals that match molecular beams, one of them RPBE), the mean absolute error was 0.41 eV (46% of the mean size) in rev-vdW-DF2, 0.50 (55%) in r²SCAN+rVV10, 0.35 (39%) in optB88-vdW and 0.16 (18%) in RPBE. On average rev-vdW-DF2 put the 7 from the gas 0.56 eV (77%) too low, the 5 splittings on the surface 0.29 eV (31%) too low and the 3 recombinations 0.28 eV (22%) too high. In rev-vdW-DF2, 29 differences between them of over 0.2 eV (0.87 on average) were 58% off, and 86% had the right sign. So rev-vdW-DF2 missed our pass mark (0.2 eV and 25%, with differences under 50% off and 85% right in sign). RPBE met it. Trends between faces are barely tested. No measured case had a halogen, a precursor or a large ligand, or was on Mo or a silicide.", "That check is of clean faces. Among spectators only two values were checked, water's binding among O on Ru and CO's barrier to burning among O on Rh (with 0.44 of a layer, against the measured 0.5), and the mean absolute error was 0.18 eV (20% of the mean size) in rev-vdW-DF2, 0.33 (37%) in r²SCAN+rVV10, 0.18 (21%) in optB88-vdW and 0.27 (30%) in RPBE. These are too few for a pass.", "A lower arrangement may exist. A fragment that is no step's reactant has seldom had such a start.", "Of 161 random states and tops on covered faces, a search twice as long from another seed found one lower by over 0.1 eV for 29 (18%), by 1.12 eV at most, and only a higher one for 25. It found one for 1 of the 2 that had none.", "In 14 random cases with no spin in the narrower cells, VASP's r²SCAN+rVV10 gave the saddles' heights over their two ends within 0.008 eV of this program's on average (1.0% of their mean size), and 0.04 eV at worst."], "outcome": "The top is a saddle that was converged on DFT's forces, with a negative curvature along its mode. DFT relaxations from its two sides gave the structures before and after it. Those could stop at 0.05 eV/Å, so either may be a shelf and no true minimum.", "top_above_the_reactants_eV": {"covered": {"rev-vdW-DF2": 0.19, "r²SCAN+rVV10": 0.23, "optB88-vdW": 0.19, "RPBE": 0.17, "range": "0.06 eV, 31% of their mean size (0.04 eV without RPBE)"}, "clean": {"rev-vdW-DF2": 0.13, "r²SCAN+rVV10": 0.16, "optB88-vdW": 0.13, "RPBE": 0.13}}, "top_above_the_free_molecule_eV": {"covered": {"rev-vdW-DF2": -1.11, "r²SCAN+rVV10": -1.31, "optB88-vdW": -1.18, "RPBE": -0.02, "range": "1.29 eV, 143% of their mean size (0.20 eV without RPBE)", "signs": "too near zero to tell"}, "clean": {"rev-vdW-DF2": -2.13, "r²SCAN+rVV10": -2.3, "optB88-vdW": -1.96, "RPBE": -0.97}}, "rise_of_the_top_from_the_clean_face_eV": {"rev-vdW-DF2": 1.02, "r²SCAN+rVV10": 0.99, "optB88-vdW": 0.79, "RPBE": 0.95, "range": "0.23 eV, 25% of their mean size (0.23 eV without RPBE)", "signs": "agree"}, "rates": {"about": "By transition-state theory, at kT/h over the highest in free energy of the top and the two sides, with no tunnelling, diffusion or count of equivalent paths. Where two fragments meet, a constant is per site, and is to be multiplied by both coverages. The adsorbate's atoms vibrate harmonically on a rigid slab, with imaginary modes and those under 50 cm⁻¹ raised to that, which understates the entropy of what is loosely bound. They leave out the layer's own vibrations and the entropy of its arrangements. The products apart have no energy here, so no rise to them is counted.", "°C": [200, 300, 400], "forward": {"rev-vdW-DF2_zero_point_change_to_the_top_eV": -0.08, "rev-vdW-DF2_prefactor_over_the_top_at_300_°C_per_s": "1.5e+13", "log10_rate_constant_per_s": {"rev-vdW-DF2": [11.9, 12.2, 12.4], "r²SCAN+rVV10": [11.4, 11.8, 12.0], "optB88-vdW": [11.9, 12.1, 12.4], "RPBE": [12.1, 12.4, 12.5], "range": [0.7, 0.6, 0.5], "range_without_RPBE": [0.5, 0.4, 0.4]}}, "from_the_gas": {"about": "Of an ideal gas that is trapped at every collision, and then either leaves or takes this step, on 15 sites a nm². It assumes a free way to where the path begins, which may be a ready hole in the layer, so the real chance may be orders of magnitude lower.", "collisions_per_site_and_s_at_10_Pa": [9300.0, 8500.0, 7800.0], "log10_chance_per_collision_if_the_way_in_is_free": {"rev-vdW-DF2": [0.0, 0.0, 0.0], "r²SCAN+rVV10": [0.0, 0.0, 0.0], "optB88-vdW": [0.0, 0.0, 0.0], "RPBE": [-5.0, -5.1, -5.0], "range": [5.0, 5.1, 5.0], "range_without_RPBE": [0.0, 0.0, 0.0]}}}, "in_rev-vdW-DF2": {"apart": {"SiH3N(CH3)2*": "Si to 2 Mo and 2 Si; H to 1 Mo (×2)", "H*": "H to 3 Mo"}, "along_the_path": {"before": {"eV_against_the_top_on_the_structures_mesh": -0.19, "parting_Si10–H13_Å": 1.72, "bonded": "Si to 2 Mo and 2 Si; H to 1 Mo (×2)"}, "top": {"eV_against_the_top_on_the_structures_mesh": 0.0, "parting_Si10–H13_Å": 2.43, "bonded": "Si to 2 Mo and 2 Si; H to 1 Mo (×2)"}, "after": {"eV_against_the_top_on_the_structures_mesh": 0.0, "parting_Si10–H13_Å": 2.61, "bonded": "Si to 2 Mo and 2 Si; H to 1 Mo; H to 1 Mo and 1 Si"}}, "at_the_top": {"bonds_to_the_slab_Å": {"Si10–Mo(s)": [2.52, 2.76], "Si10–Si(s)": [2.7, 2.82], "H12–Mo(s)": [1.86], "H13–Mo(s)": [1.8]}, "own_bonds_Å": {"C1–N5": 1.45, "N5–C6": 1.46, "N5–Si10": 1.77, "Si10–H11": 1.52, "Si10–H12": 1.67}, "bader_charge_e": -0.56, "bader_charges_e": {"C1": 0.34, "N5": -1.39, "C6": 0.34, "Si10": 1.75}, "work_function_eV": {"the_layer_alone": 3.42, "with_it": 3.7}, "wavenumbers_cm-1": "315i 77 92 124 150 165 195 238 262 287 353 401 569 611 632 707 828 952 1047 1075 1118 1154 1236 1300 1384 1410 1416 1419 1430 1440 1457 1547 1974 2830 2852 2919 2925 2973 3011", "to_the_nearest_spectators_Å": ["H8–H(l) 2.10", "H3–H(l) 2.24", "H3–C(l) 2.80"], "structure_Å": "C1 0.00 0.00 3.01; H2 -0.69 -0.70 3.53; H3 0.12 0.89 3.65; H4 -0.48 0.31 2.07; N5 1.30 -0.59 2.75; C6 2.06 -0.77 3.98; H7 1.54 -1.44 4.70; H8 3.05 -1.20 3.77; H9 2.21 0.20 4.48; Si10 1.53 -1.81 1.50; H11 1.78 -3.05 2.35; H12 3.17 -1.68 1.19; H13 -0.83 -1.67 0.91; Mo(s) 0.14 -1.84 -0.60; Mo(s) 3.22 -1.60 -0.67; Si(s) 1.74 -3.84 -0.27; Si(s) 1.61 0.40 -0.25; H(l) 4.53 -2.56 3.16; H(l) -1.62 2.27 3.30; C(l) 1.13 3.04 2.16"}}, "notes": ["Where a top lies below the reactants or the products, the barrier is only the rise to the higher of those."], "doubts": ["The barrier to getting through the layer from the gas has no estimate here, and may be what limits this step."], "run_times": ["a search for a fragment's layers with the learned potential PET-MAD (162 atoms): 3,865 s on 16 vCPUs (AMD EPYC).", "anneals by molecular dynamics, and relaxations with a learned potential, and not DFT (117 atoms): 123 s on one shared H100.", "relaxations with a learned potential, and not DFT (117 atoms): 2 s on one shared H100.", "rev-vdW-DF2 relaxation of a slab in our DFT code, 5 runs (117 atoms): 153 to 827 s each on 16 vCPUs (AMD EPYC, Intel Xeon).", "rev-vdW-DF2 single point on a slab in our DFT code, with a search for lower electronic states, 3 runs (117 to 130 atoms): 30 to 664 s each on 16 vCPUs (AMD EPYC, Intel Xeon).", "a search for a fragment's poses with the learned potential PET-MAD (85 atoms): 787 s on 16 vCPUs (AMD EPYC).", "a search for a step's saddles with the learned potential PET-MAD, 2 runs (85 to 130 atoms): 1,006 to 1,160 s each on 16 vCPUs (AMD EPYC).", "a search for a fragment's poses among spectators with the learned potential PET-MAD (130 atoms): 1,542 s on 16 vCPUs (Intel Xeon).", "rev-vdW-DF2 search for a saddle and its ends in our DFT code, with the learned potential PET-MAD choosing the steps (130 atoms): 1,575 s on 16 vCPUs (Intel Xeon).", "r²SCAN+rVV10 single point on a slab in our DFT code, with a search for lower electronic states, 2 runs (117 to 130 atoms): 160 to 287 s each on 16 vCPUs (AMD EPYC).", "optB88-vdW single point on a slab in our DFT code, with a search for lower electronic states, 2 runs (117 to 130 atoms): 75 to 93 s each on 16 vCPUs (AMD EPYC, Intel Xeon).", "RPBE single point on a slab in our DFT code, with a search for lower electronic states, 2 runs (117 to 130 atoms): 62 to 63 s each on 16 vCPUs (AMD EPYC).", "rev-vdW-DF2 force constants of an adsorbate by finite differences in our DFT code, 3 runs (130 atoms): 492 to 1,022 s each on 16 vCPUs (AMD EPYC, Intel Xeon)."]}